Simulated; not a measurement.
{"formula": "BiNi4O8", "space_group": "R-3", "property": "magnetic ground state among collinear orders", "method": {"name": "r²SCAN+U (U = 2.4 eV on Ni)", "program": "dft", "known_error": "On oxides and halides with a U in our tests, it told rightly whether a magnet has a net moment or is an antiferromagnet in 158 of 184, missed measured ordered moments by 0.3 μB on average, and gave an order to 10 of 11 that really have none. Its competing phases and elements may have used one too. Put on one zero, their energies agreed within 0.13 meV per atom in nine of ten, but about one magnetic run in fifty ended in another state."}, "notes": ["The moments are spins alone, and a site's is that within a sphere whose radius is about 0.4 of its atom's shortest bond.", "A label such as Ni1 counts that element's sites, in the structure's order.", "The values with spin–orbit coupling rest on a further run, with no atom moved and the spins started along c. All the others leave it out."], "caution": "Some of these results are doubtful; see the notes after them.", "values": {"magnetic_order": "antiferromagnetic", "kind_of_order_is_decided_in_this_method": true, "net_moment_μB_per_formula_unit": 0.0, "site_moments_μB": {"Ni1": [1.64, -1.64], "Ni2": [0.97, -0.97], "O1": [0.06, -0.06], "O2": [0.14, -0.14, 0.1, -0.1, 0.07, -0.07]}, "with_spin_orbit": {"sizes_of_spin_moments_μB": {"Ni": {"from": 0.96, "to": 1.64}}}, "without_it_on_the_same_k_points": {"sizes_of_spin_moments_μB": {"Ni": {"from": 0.96, "to": 1.64}}}, "list_of_orders": [{"order": "the ground state's order (spins opposed in 2/3 of the Ni1–Ni2 pairs at 2.89 Å, 1/3 at 5.00 Å and 1/3 at 5.40 Å)", "energy_meV_per_magnetic_atom": -7.6}, {"order": "spins opposed in 1/3 of the Ni1–Ni2 pairs at 2.89 Å, 2/3 at 5.00 Å and 2/3 at 5.40 Å", "energy_meV_per_magnetic_atom": -7.5}, {"order": "spins opposed in none of the Ni1–Ni2 pairs at 2.89 Å, none at 5.00 Å and all at 5.40 Å", "energy_meV_per_magnetic_atom": -3.5}, {"order": "spins opposed in all of the Ni1–Ni2 pairs at 2.89 Å, all at 5.00 Å and none at 5.40 Å", "energy_meV_per_magnetic_atom": -0.4}, {"order": "parallel spins", "energy_meV_per_magnetic_atom": 0}]}, "structure": {"cell": {"a": 5.768, "c": 15.442}, "sites": [["Bi", "3a", 0, 0, 0], ["Ni", "3b", 0, 0, 0.5], ["Ni", "9d", 0.5, 0, 0.5], ["O", "6c", 0, 0, 0.2229], ["O", "18f", 0.0121, 0.4834, 0.7601]], "relaxed_in": "r²SCAN+U (U = 2.4 eV on Ni)", "starting_structure": "a calculated one from the Alexandria database"}, "ground_state": {"method": "r²SCAN+U", "program": "dft", "energy_above_hull_meV_per_atom": 133}, "notes_on_the_results": {"notes": ["By their coarse meshes of k-points, the list's energies can be several meV off.", "Spins are opposed in 2/3 of the Ni1–Ni2 pairs at 2.88 Å and in 2/3 of the Ni2–Ni2 pairs at 2.88 Å. The spins form (110) layers 1.4 Å apart, two up and two down.", "This is the lowest state found from ten collinear starts. The list's distances and energies, per Ni, are from rougher runs with fewer k-points, on the structure relaxed from parallel spins. With the two compared states relaxed and with the full k-points, this state lies 7.8 meV per Ni below parallel spins. The list leaves out further states, from +0.8 up.", "The electrons with a U may settle in several states, and this is the lowest that a search found in this cell.", "The crystal comes out as a metal with its U, which suits insulators: a U favours moments, and an order of charges or orbitals that would open a gap can be missed."]}}